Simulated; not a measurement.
{"formula": "BaB2S4", "space_group": "R-3c", "property": "dielectric response", "method": {"name": "r²SCAN perturbation theory for the field, and r²SCAN+rVV10 finite displacements for the vibrations, at 0 K", "program": "dft", "known_error": "In our tests against measurements, in r²SCAN, electronic permittivities of main-group and closed-shell compounds were typically 4% too high (65 crystals), and static ones under 20 were 4% off (85, mostly measured at room temperature)."}, "notes": ["The indices and the reflectance, at normal incidence, hold well below the gap and above the vibrations, and the polarisability is by Clausius and Mossotti's relation. A single permittivity is a mean over directions, and the single index and the reflectance follow from the mean electronic permittivity. The principal indices are listed lowest first, and the birefringence is their spread.", "Tensors have x along a and y in the plane of a and b, and a Born tensor is that of the atom at its site's listed position, with a row for each direction of the field. An element's sites are numbered in the structure's order.", "The listed frequencies are harmonic, at Γ and transverse, with each degenerate set given once. Stability away from Γ wasn't calculated.", "The remaining notes are on the crystal's structure and ground state.", "The gap in r²SCAN+rVV10 is typically 20 to 30% too narrow, by our tests."], "caution": "Some of these results are doubtful; see the notes after them.", "values": {"static_permittivity": 7.93, "electronic_permittivity": 4.17, "ionic_permittivity": 3.76, "refractive_index": 2.04, "principal_refractive_indices": [1.767, 2.167, 2.167], "birefringence": 0.401, "reflectance_below_the_gap": 0.117, "electronic_polarisability_Å3_per_formula_unit": 20.6, "static_permittivity_tensor": [[9.17, 0, 0], [0, 9.17, 0], [0, 0, 5.47]], "electronic_permittivity_tensor": [[4.7, 0, 0], [0, 4.7, 0], [0, 0, 3.12]], "born_charges_e": [{"site": "Ba1", "mean": 2.76, "tensor": [[2.55, 0, 0], [0, 2.55, 0], [0, 0, 3.17]]}, {"site": "Ba2", "mean": 2.79, "tensor": [[3.12, 0, 0], [0, 3.12, 0], [0, 0, 2.14]]}, {"site": "B", "mean": 1.55, "tensor": [[1.99, -0.24, -0.05], [-0.37, 2.52, 0.16], [-0.03, 0.12, 0.14]]}, {"site": "S1", "mean": -1.11, "tensor": [[-1.93, -0.5, 0.02], [-0.45, -1.16, 0.02], [0.05, 0, -0.25]]}, {"site": "S2", "mean": -1.82, "tensor": [[-2.7, 0.33, -0.14], [0.3, -1.64, -0.11], [-0.02, -0.22, -1.13]]}], "infrared_active_frequencies_cm-1": [19, 54, 64, 66, 76, 85, 88, 101, 121, 122, 138, 165, 225, 227, 254, 255, 290, 323, 389, 422, 424, 435, 480, 481, 816, 863, 866, 921, 932, 939], "permittivity_that_each_adds": [0.05, 0.07, 0.0, 0.34, 0.11, 1.2, 0.86, 0.0, 0.14, 0.01, 0.01, 0.28, 0.0, 0.3, 0.0, 0.01, 0.0, 0.0, 0.01, 0.0, 0.0, 0.0, 0.0, 0.0, 0.0, 0.19, 0.07, 0.0, 0.07, 0.0], "other_optical_frequencies_cm-1": [18, 47, 49, 52, 56, 62, 63, 71, 74, 78, 84, 85, 86, 86, 111, 114, 127, 135, 147, 174, 177, 187, 225, 227, 255, 256, 289, 290, 292, 323, 324, 325, 391, 396, 397, 419, 421, 436, 437, 437, 481, 481, 816, 816, 816, 872, 876, 926, 928, 928, 932, 934], "highest_polar_longitudinal_frequency_cm-1": 951}, "structure": {"cell": {"a": 8.822, "c": 44.863}, "sites": [["Ba", "6a", 0, 0, 0.25], ["Ba", "12c", 0, 0, 0.1506], ["B", "36f", 0.0314, 0.2129, 0.4597], ["S", "36f", 0.0332, 0.2269, 0.5422], ["S", "36f", 0.0374, 0.2796, 0.7971]], "relaxed_in": "r²SCAN+rVV10", "starting_structure": "a calculated one from the Open Quantum Materials Database"}, "ground_state": {"method": "r²SCAN+rVV10", "program": "dft", "energy_above_hull_meV_per_atom": 32, "magnetic_order": "none"}, "notes_on_the_results": {"notes": ["Of the 3.76 that the ions add to the mean permittivity, 1.20 comes from the vibration at 85 cm⁻¹ (kinetic energy 49% Ba and 43% S), 0.86 from that at 88 cm⁻¹ (54% Ba and 39% S) and 0.34 from that at 66 cm⁻¹ (58% S and 33% Ba). The polar vibrations' mean frequency, weighted by what each adds and taken over inverse squares, is 93 cm⁻¹. That leaves out those under 54 cm⁻¹, which together add only 0.05.", "The lowest optical vibration's kinetic energy is 51% Ba and 44% S, and the highest one's 86% B and 14% S.", "The lowest frequency is too near zero to tell whether the crystal would distort, since for such a vibration a real one under 20 cm⁻¹ can't be told from an imaginary one.", "The structure's symmetry forbids piezoelectricity.", "The remaining notes are on the crystal's structure and ground state.", "The crystal lies 32 meV per atom above another structure of this formula, a measured one (COD 1510637) in space group Cc."]}, "run_times": {"this_property": ["r²SCAN+rVV10 finite-difference Γ-point phonons with their ground state (42 atoms, 16 k-points): 4.7 min on 16 vCPUs (Intel Xeon).", "r²SCAN DFPT permittivity and Born charges with their ground state (42 atoms, 16 k-points, further k-points of its own for the field's response): 40 s on 16 vCPUs (Intel Xeon).", "Together these used 85 vCPU-minutes."]}}